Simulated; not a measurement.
{"material": "amorphous SiO₂/largely crystalline HfO₂ with an oxide layer of 50% Rb and 50% Ta", "family": "dipole layers between amorphous silica and largely crystalline hafnia", "design": {"dopant": "Rb", "codopant": "Ta", "share": 50}, "added_cations_1e14_per_cm2": {"Rb": 3.63, "Ta": 3.63}, "method": "Learned potentials made this structure. NEP89 quenched the two films, and PET-MAD relaxed them, and then, with every mass set to 25 u, melted the middle of the stack at 5000 K, held it at 3200 K for 4.5 ps, cooled it to 1400 K in 9 ps and then to 100 K, and relaxed it. r²SCAN at 500 eV (PAW, Γ point, dipole correction) then relaxed it for up to 12 steps, towards 0.12 eV/Å. Atoms tagged 0 stayed where the potentials put them, and those tagged 2 moved as one body. The undoped stacks' and crystalline oxides' values were calculated beforehand in the DFT code, with the same PAW files. A threshold shift is the vacuum step of a blank, which is the same stack with a layer of HfO₂, less this stack's.", "check_against_measurements": "This method missed its check: for six elements, differences between mean shifts were 0.32 V off, where 0.25 was allowed and predicting no change gives 0.44. That supports a large change's direction, and not its size. The other quantities are unchecked. No measured shift was compared for Rb.", "limits": "There is no silicon channel, gate metal or fixed charge, and the layer was put at the interface by hand. The potentials have no explicit long-range electrostatics. PET-MAD's energies favour large dipoles more than r²SCAN's do, so it probably exaggerates differences between layers. The slab's free faces can set its gap. The melt's height is fixed by an assumed volume for each oxide, which the added thickness mostly repeats.", "note": "This is one small glass. Its step scatters from glass to glass by 0.6 to 1.2 V, depending on the layer, so only the mean of many is a prediction. A state's shares are as the DFT code divides it among the atoms, and another division would give other shares.", "zero_of_the_shifts": "The blank only adds HfO₂ to HfO₂, which should shift nothing, yet its vacuum step lies 0.26 ± 0.05 V from that of the stack with no layer, for an unknown cause. So the zero of these shifts is unsure by about that much, and those from the blank were mostly more negative than the measured ones.", "threshold_shift_of_all_cells_V": {"mean": -1.18, "standard_error": 0.084, "cells": 128, "mean_from_the_stack_with_no_layer": -0.916}, "r2SCAN": {"vacuum_step_hafnia_less_silica_eV": 0.043, "slab_gap_eV": 3.826, "highest_filled_state_shares": {"O": 0.95, "Si": 0.0, "Hf": 0.04, "Rb": 0.0, "Ta": 0.0}, "lowest_empty_state_shares": {"O": 0.36, "Si": 0.01, "Hf": 0.12, "Rb": 0.01, "Ta": 0.5}, "threshold_shift_V": -1.426, "largest_force_left_eV_per_angstrom": 0.052, "dopants": {"Rb": {"effective_coordination_number": 7.53, "oxygen_bond_angstrom": 2.989, "share_of_its_oxygens_on_Si": 0.58, "share_of_its_oxygens_on_Hf": 0.35}, "Ta": {"effective_coordination_number": 4.79, "oxygen_bond_angstrom": 1.931, "share_of_its_oxygens_on_Si": 0.12, "share_of_its_oxygens_on_Hf": 0.65}}, "Si_O_Si_bridges": 45, "oxygens_on_one_Si": 7, "O_O_bonds": 0}, "structure_from_the_learned_potentials": {"cell_angstrom": [10.5, 10.5, 30.0], "elements": "O O O O O O O O Si O Si O O O Si O Si O O Si O Si O O Si Si Si O O O Si O O O Si O Si O O O Si O O O O O O O O Si Si Si Si O Si O O O O Si O O Si O Si O Si O O O Si Si Hf O O Hf Hf O O O O Hf O O O O O Hf O Hf O O O O Hf O O Hf O Hf O Hf O O O O O O Hf O O O O Hf Hf Hf O Hf O O Hf O O O Hf O Hf O O O Hf Hf O O Hf O Hf O O O Hf O Hf O Rb Ta O Ta Ta O O O O O Ta Rb O O O O Rb O Rb O", "tags": "00101010110110110010100000011110010101010110100010100010111100111010101121212222121221211112112121121212221122221211212211212212212211211112121111111111111111111111", "positions_angstrom": [[5.346, 7.885, 5.728], [6.791, 5.822, 6.129], [0.572, 3.973, 12.25], [0.037, 2.566, 6.944], [6.065, 7.484, 10.228], [3.437, 4.273, 8.363], [7.342, 9.14, 15.71], [1.665, 0.792, 5.976], [3.866, 9.203, 11.318], [10.414, 0.114, 13.024], [1.586, 2.216, 6.738], [7.358, 4.964, 10.272], [0.876, 1.418, 11.038], [2.336, 8.826, 7.474], [7.637, 0.363, 9.807], [2.192, 3.477, 10.502], [7.77, 0.373, 6.577], [4.191, 5.452, 6.104], [8.87, 5.104, 12.42], [1.474, 7.513, 7.951], [5.117, 2.565, 12.202], [8.383, 5.905, 6.398], [7.542, 0.557, 8.172], [5.347, 9.317, 7.924], [9.937, 8.491, 6.188], [5.214, 8.133, 9.039], [2.143, 9.734, 6.113], [0.494, 6.645, 11.77], [5.123, 8.634, 12.161], [3.872, 8.637, 9.804], [1.5, 2.711, 11.788], [5.153, 6.782, 8.124], [8.458, 3.424, 8.263], [3.984, 0.313, 11.307], [2.932, 2.97, 9.178], [6.472, 1.238, 10.494], [5.375, 6.476, 6.527], [7.443, 9.419, 12.777], [8.534, 5.994, 8.023], [2.465, 8.494, 11.863], [9.028, 3.075, 6.765], [3.893, 4.123, 13.9], [9.921, 4.931, 9.992], [8.937, 9.77, 6.278], [0.185, 9.224, 10.842], [9.098, 7.178, 5.651], [3.725, 9.862, 5.672], [1.899, 6.135, 7.171], [9.042, 0.747, 10.536], [8.52, 4.809, 9.134], [6.716, 8.45, 11.529], [2.922, 4.879, 6.932], [5.168, 9.394, 6.296], [10.449, 7.977, 7.642], [5.802, 2.438, 16.082], [0.84, 8.941, 5.409], [7.347, 9.361, 10.272], [7.466, 7.092, 12.113], [0.589, 2.819, 15.111], [10.25, 5.168, 11.566], [6.382, 10.398, 5.863], [2.355, 1.893, 8.124], [10.322, 0.234, 11.404], [4.312, 2.327, 9.707], [5.329, 3.662, 13.36], [8.192, 1.866, 6.069], [4.977, 1.571, 10.957], [2.261, 3.598, 6.14], [1.588, 7.304, 9.559], [8.988, 4.465, 5.914], [1.158, 7.948, 10.992], [7.408, 5.51, 11.826], [3.858, 2.432, 24.166], [8.524, 1.325, 14.194], [2.569, 4.185, 24.536], [3.899, 0.754, 18.086], [1.193, 4.184, 23.066], [0.071, 9.434, 22.769], [7.85, 5.927, 22.575], [7.845, 9.429, 22.575], [1.583, 0.352, 15.311], [3.855, 9.432, 24.166], [6.15, 3.126, 14.64], [5.324, 5.933, 22.768], [5.009, 7.682, 24.587], [6.166, 4.325, 20.953], [2.597, 9.432, 22.583], [2.697, 2.865, 15.005], [8.679, 0.531, 19.135], [8.765, 1.879, 20.506], [0.465, 8.363, 16.514], [7.815, 7.68, 24.527], [6.624, 0.988, 20.973], [1.668, 4.275, 20.867], [1.192, 7.685, 23.068], [5.88, 1.166, 18.437], [2.564, 0.682, 24.538], [2.132, 9.269, 20.406], [5.29, 6.574, 16.241], [3.861, 5.932, 24.164], [5.852, 9.133, 17.908], [6.444, 4.183, 23.061], [7.695, 3.1, 19.491], [10.255, 7.684, 24.591], [5.011, 4.182, 24.588], [2.567, 7.685, 24.539], [8.333, 8.623, 18.175], [9.012, 6.166, 19.52], [9.103, 9.432, 24.159], [2.6, 5.936, 22.582], [0.073, 2.434, 22.77], [5.319, 9.434, 22.771], [1.869, 1.236, 18.257], [9.105, 2.433, 24.159], [5.806, 2.484, 20.057], [9.941, 7.399, 18.172], [5.007, 0.683, 24.59], [1.806, 2.326, 20.11], [7.814, 0.685, 24.524], [10.254, 0.683, 24.588], [4.432, 5.111, 17.276], [2.274, 2.238, 13.089], [7.816, 4.185, 24.536], [3.818, 2.34, 19.525], [6.436, 0.684, 23.058], [7.847, 2.441, 22.576], [5.257, 8.386, 19.658], [0.076, 5.935, 22.775], [10.258, 4.181, 24.59], [3.632, 5.232, 19.094], [1.19, 0.684, 23.066], [9.105, 5.931, 24.162], [6.158, 6.572, 18.749], [1.239, 7.559, 20.988], [6.439, 7.684, 23.058], [6.575, 7.708, 20.961], [6.967, 7.465, 16.979], [5.786, 3.65, 17.185], [3.953, 10.033, 19.772], [2.599, 2.43, 22.584], [7.316, 5.915, 20.376], [5.321, 2.434, 22.77], [7.502, 10.477, 17.715], [2.988, 9.665, 17.191], [3.923, 5.698, 10.958], [2.236, 5.966, 20.152], [3.515, 7.582, 20.086], [10.366, 1.136, 14.747], [1.118, 10.008, 17.103], [6.17, 4.877, 12.648], [5.414, 0.352, 14.103], [9.821, 0.452, 16.468], [4.221, 1.847, 16.152], [0.749, 9.181, 18.898], [7.12, 10.473, 14.31], [9.518, 7.602, 14.164], [1.375, 0.592, 20.967], [2.9, 4.333, 16.341], [1.117, 6.211, 18.716], [10.406, 2.668, 19.796], [9.516, 3.807, 17.406], [8.708, 6.518, 16.754], [3.722, 8.602, 14.78], [6.941, 1.282, 16.191]]}, "structure_after_r2SCAN": {"cell_angstrom": [10.5, 10.5, 30.0], "elements": "O O O O O O O O Si O Si O O O Si O Si O O Si O Si O O Si Si Si O O O Si O O O Si O Si O O O Si O O O O O O O O Si Si Si Si O Si O O O O Si O O Si O Si O Si O O O Si Si Hf O O Hf Hf O O O O Hf O O O O O Hf O Hf O O O O Hf O O Hf O Hf O Hf O O O O O O Hf O O O O Hf Hf Hf O Hf O O Hf O O O Hf O Hf O O O Hf Hf O O Hf O Hf O O O Hf O Hf O Rb Ta O Ta Ta O O O O O Ta Rb O O O O Rb O Rb O", "tags": "00101010110110110010100000011110010101010110100010100010111100111010101121212222121221211112112121121212221122221211212211212212212211211112121111111111111111111111", "positions_angstrom": [[5.346, 7.885, 5.728], [6.791, 5.822, 6.129], [0.441, 3.862, 12.174], [0.037, 2.566, 6.944], [5.995, 7.439, 10.258], [3.437, 4.273, 8.363], [7.071, 9.319, 15.607], [1.665, 0.792, 5.976], [3.817, 9.224, 11.285], [10.28, 0.175, 12.973], [1.586, 2.216, 6.738], [7.347, 4.98, 10.253], [0.841, 1.34, 10.922], [2.336, 8.826, 7.474], [7.563, 0.364, 9.798], [2.138, 3.459, 10.47], [7.77, 0.373, 6.577], [4.191, 5.452, 6.104], [8.811, 5.133, 12.401], [1.474, 7.513, 7.951], [5.074, 2.635, 12.169], [8.383, 5.905, 6.398], [7.542, 0.557, 8.172], [5.347, 9.317, 7.924], [9.937, 8.491, 6.188], [5.214, 8.133, 9.039], [2.143, 9.734, 6.113], [0.501, 6.591, 11.775], [5.039, 8.63, 12.158], [3.861, 8.663, 9.774], [1.419, 2.644, 11.701], [5.153, 6.782, 8.124], [8.458, 3.424, 8.263], [3.961, 0.33, 11.285], [2.932, 2.97, 9.178], [6.453, 1.289, 10.499], [5.375, 6.476, 6.527], [7.336, 9.494, 12.726], [8.534, 5.994, 8.023], [2.407, 8.522, 11.82], [9.028, 3.075, 6.765], [3.663, 4.21, 13.674], [9.915, 4.942, 9.977], [8.937, 9.77, 6.278], [0.084, 9.157, 10.863], [9.098, 7.178, 5.651], [3.725, 9.862, 5.672], [1.899, 6.135, 7.171], [8.982, 0.69, 10.494], [8.52, 4.809, 9.134], [6.626, 8.462, 11.532], [2.922, 4.879, 6.932], [5.168, 9.394, 6.296], [10.449, 7.977, 7.642], [5.544, 2.568, 16.062], [0.84, 8.941, 5.409], [7.169, 9.371, 10.219], [7.431, 7.135, 12.11], [0.396, 3.04, 14.95], [10.198, 5.142, 11.564], [6.382, 10.398, 5.863], [2.355, 1.893, 8.124], [10.259, 0.201, 11.36], [4.303, 2.33, 9.697], [5.162, 3.777, 13.3], [8.192, 1.866, 6.069], [4.952, 1.598, 10.967], [2.261, 3.598, 6.14], [1.567, 7.303, 9.557], [8.988, 4.465, 5.914], [1.107, 7.92, 10.992], [7.348, 5.551, 11.802], [3.404, 2.603, 23.961], [8.342, 1.52, 13.992], [2.115, 4.356, 24.331], [3.546, 0.862, 17.946], [0.738, 4.355, 22.862], [-0.384, 9.605, 22.565], [7.396, 6.098, 22.371], [7.39, 9.6, 22.37], [1.377, 0.598, 15.23], [3.401, 9.603, 23.962], [5.896, 3.335, 14.659], [4.869, 6.104, 22.564], [4.555, 7.853, 24.382], [5.735, 4.506, 20.752], [2.142, 9.603, 22.379], [2.484, 2.975, 14.888], [8.31, 0.696, 18.993], [8.4, 2.056, 20.35], [0.101, 8.525, 16.38], [7.36, 7.852, 24.323], [6.205, 1.175, 20.764], [1.235, 4.437, 20.678], [0.738, 7.856, 22.863], [5.524, 1.333, 18.225], [2.11, 0.853, 24.333], [1.738, 9.436, 20.253], [5.0, 6.716, 16.025], [3.406, 6.103, 23.959], [5.445, 9.288, 17.722], [5.99, 4.354, 22.856], [7.352, 3.293, 19.348], [9.801, 7.856, 24.386], [4.557, 4.354, 24.384], [2.112, 7.856, 24.335], [7.912, 8.752, 18.098], [8.604, 6.319, 19.349], [8.649, 9.603, 23.954], [2.146, 6.107, 22.378], [-0.381, 2.605, 22.565], [4.865, 9.605, 22.566], [1.522, 1.351, 18.1], [8.651, 2.604, 23.955], [5.433, 2.681, 19.841], [9.566, 7.575, 18.043], [4.552, 0.854, 24.386], [1.433, 2.488, 19.94], [7.359, 0.856, 24.319], [9.799, 0.854, 24.383], [4.196, 5.305, 17.18], [2.165, 2.169, 13.009], [7.362, 4.356, 24.332], [3.443, 2.484, 19.334], [5.982, 0.855, 22.854], [7.393, 2.612, 22.371], [4.827, 8.499, 19.45], [-0.378, 6.106, 22.57], [9.804, 4.352, 24.385], [3.213, 5.395, 18.92], [0.736, 0.855, 22.861], [8.651, 6.102, 23.957], [5.73, 6.685, 18.539], [0.802, 7.73, 20.781], [5.985, 7.855, 22.853], [6.136, 7.86, 20.755], [6.633, 7.628, 16.803], [5.486, 3.775, 17.181], [3.583, 10.174, 19.629], [2.144, 2.601, 22.379], [6.916, 6.074, 20.2], [4.866, 2.605, 22.566], [7.122, 10.61, 17.609], [2.643, 9.757, 17.076], [3.811, 5.731, 10.988], [1.812, 6.124, 19.968], [3.083, 7.738, 19.914], [10.176, 1.347, 14.608], [0.782, 10.159, 16.977], [6.073, 4.957, 12.596], [5.284, 0.516, 13.902], [9.575, 0.645, 16.282], [3.983, 1.941, 16.02], [0.344, 9.361, 18.741], [6.971, 10.646, 14.195], [9.387, 7.721, 14.082], [0.963, 0.758, 20.774], [2.748, 4.463, 16.176], [0.705, 6.355, 18.515], [10.038, 2.809, 19.58], [9.098, 3.966, 17.222], [8.373, 6.708, 16.589], [3.536, 8.883, 14.685], [6.734, 1.447, 16.061]]}, "run_times": ["melt and quench of 2 cells with the learned potential PET-MAD, 64 runs (164 atoms): 2,657 to 6,683 s each on 4 vCPUs (AMD EPYC, Intel Xeon).", "r²SCAN relaxation, 128 runs (164 atoms): 102 to 1,099 s each on 16 vCPUs (AMD EPYC, Intel Xeon).", "HSE06 single point, 4 runs (164 atoms): 450 to 1,037 s each on 16 vCPUs (AMD EPYC, Intel Xeon)."]}